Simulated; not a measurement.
{"formula": "Ba2HfZrS6", "space_group": "Fm-3m", "property": "Seebeck coefficient against doping and temperature", "of": {"carriers": "electrons"}, "method": {"name": "Boltzmann equation at a constant relaxation time, on r²SCAN's bands with spin–orbit coupling and without rVV10", "program": "The DFT code and BoltzTraP2 26.3.1", "known_error": "In our tests on 18 doped crystals with gaps under 1 eV in r²SCAN, it missed 76 measured coefficients by 24 μV/K in the median, and nine in ten by under 100."}, "notes": ["BoltzTraP2 interpolated the bands from 91 k-points that symmetry leaves distinct, and misses further points near the edges by about 1 meV.", "Each mass is that of one parabolic band with as many electrons and the same conductivity or Seebeck coefficient. Those are of the electrons alone, and count the undoped crystal's own among them.", "While one sign of carrier conducts, the coefficient depends on how the relaxation time changes with energy, and not on its length. The second set of values has scattering in proportion to the density of states, which in doped crystals missed measurements by more, nearly always falling short, and sometimes had the wrong sign.", "Doping only moves the Fermi level in the static crystal's bands, which is crude at 10²¹ per cm³. Phonon drag and polarons are left out, and whether the crystal can be so doped or so heated isn't calculated."], "caution": "Some of these results are doubtful; see the notes after them.", "structure": {"cell": {"a": 9.99}, "sites": [["Ba", "8c", 0.25, 0.25, 0.25], ["Hf", "4a", 0, 0, 0], ["Zr", "4b", 0.5, 0.5, 0.5], ["S", "24e", 0.249, 0, 0]], "relaxed_in": "r²SCAN+rVV10", "starting_structure": "a calculated one from the Alexandria database"}, "values": {"net_doping_per_cm3": [1e+18, 1e+19, 1e+20, 1e+21], "seebeck_coefficient_microvolt_per_K": {"300 K": [-459, -270, -121, -36], "600 K": [-582, -387, -207, -68], "900 K": [-408, -442, -260, -95]}, "seebeck_coefficient_with_scattering_by_density_of_states_microvolt_per_K": {"300 K": [-368, -185, -62, -28], "600 K": [-489, -295, -130, -48], "900 K": [-470, -364, -186, -67]}, "conductivity_over_relaxation_time_1e18_per_ohm_m_s": {"300 K": [0.091, 0.9, 8.5, 75], "600 K": [0.085, 0.84, 8.2, 73], "900 K": [0.17, 0.82, 7.9, 70]}, "undoped_seebeck_coefficient_microvolt_per_K": {"600 K": -383, "900 K": -270}, "undoped_seebeck_coefficient_with_scattering_by_density_of_states_microvolt_per_K": {"600 K": -666, "900 K": -456}, "undoped_conductivity_over_relaxation_time_1e18_per_ohm_m_s": {"600 K": 0.0046, "900 K": 0.13}, "undoped_carriers_of_each_sign_per_cm3": {"600 K": 4e+16, "900 K": 1.2e+18}, "fermi_level_above_the_conduction_band_bottom_eV": {"300 K": [-0.06, 0.0, 0.1, 0.32], "600 K": [-0.2, -0.08, 0.06, 0.32], "900 K": [-0.32, -0.18, 0.01, 0.31]}, "conductivity_mass_in_electron_masses": {"300 K": [0.31, 0.31, 0.33, 0.38], "600 K": [0.33, 0.33, 0.34, 0.39], "900 K": [0.35, 0.35, 0.36, 0.4]}, "seebeck_mass_in_electron_masses": {"300 K": [0.77, 0.8, 0.99, 1.2], "600 K": [1.0, 1.0, 1.1, 1.2], "900 K": [1.1, 1.1, 1.1, 1.1]}, "highest_power_factor_over_relaxation_time_1e10_W_per_m_K2_s": {"300 K": 15, "600 K": 45, "900 K": 74}, "doping_at_that_power_factor_per_cm3": {"300 K": 4e+20, "600 K": 4e+20, "900 K": 5e+20}, "seebeck_coefficient_at_that_power_factor_microvolt_per_K": {"300 K": -67, "600 K": -122, "900 K": -146}, "with_a_coefficient_of_at_least_100_microvolt_per_K": {"highest_power_factor_over_relaxation_time_1e10_W_per_m_K2_s": {"300 K": 14}, "doping_at_that_power_factor_per_cm3": {"300 K": 2e+20}, "seebeck_coefficient_at_that_power_factor_microvolt_per_K": {"300 K": -101}}, "gap_of_these_bands_eV": 0.82}, "ground_state": {"method": "r²SCAN+rVV10", "program": "dft", "energy_above_hull_meV_per_atom": 32, "magnetic_order": "none"}, "notes_on_the_results": {"notes": ["The undoped crystal's own electrons and holes change the coefficient by 10 μV/K or more up to 10¹⁸ per cm³ at 900 K, and the second set's often at heavier doping and lower temperature too. Those values hang on the gap, and on giving electrons and holes the same relaxation time. r²SCAN usually makes a gap too narrow. HSE06 gives these bands a gap of 1.25 eV.", "The bands have a gap of 0.82 eV, against a gap of 0.88 eV without spin–orbit coupling.", "Within 0.3 eV of their bottom, the conduction bands have minima at Γ (one valley, shared by 2 bands) and at Γ (one valley, 0.13 eV higher).", "The undoped values hang on the gap, and the coefficient above all on the assumption that electrons and holes have the same relaxation time. At 600 K they hold only for a perfect crystal, since a real one's defects can outnumber so few carriers. At 300 K the gap is too wide for the sums to give them.", "The highest power factor is sought among the dopings of 10¹⁷ to 10²¹ per cm³ that give the coefficient the carriers' own sign, and leave the Fermi level within 0.5 eV of the gap. At 300 K its coefficient is under 100 μV/K in size, so the carriers' own conduction of heat would leave a poor thermoelectric.", "The remaining notes are on the crystal's structure and ground state.", "At its size, the gap in r²SCAN+rVV10 is typically 20 to 40% too narrow, by our tests, and can be under half the real one."]}, "run_times": {"this_property": ["r²SCAN single point, 2 runs (10 atoms): 8 s (4×4×4 k-mesh) and 8 s (6×6×6 k-mesh) on 4 vCPUs (AMD EPYC).", "r²SCAN single point with band energies, 2 runs (10 atoms, 5×5×5 k-mesh): 10 s (bands at 2 k-points) and 12 s (bands at 29 k-points) on 4 vCPUs (AMD EPYC).", "r²SCAN+SOC single point with band energies, 3 runs (10 atoms, 4×4×4 k-mesh): from 5 s (bands at 16 k-points) to 13 s (bands at 50 k-points) on 16 vCPUs, summing to 27 s.", "BoltzTraP2, band interpolation and Boltzmann transport (10 atoms, 9 bands, 91 irreducible k-points): 5 s on 4 vCPUs (AMD EPYC).", "BoltzTraP2, band interpolation and search for valleys (10 atoms, 9 bands, 91 irreducible k-points): 3 s on 4 vCPUs (AMD EPYC).", "Together these used 10 vCPU-minutes."]}}